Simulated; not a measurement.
{"formula": "CdAl4As4Se", "space_group": "R3m", "property": "band gap", "method": {"name": "HSE06, without phonons or spin–orbit coupling, but for the values that name the coupling", "program": "dft", "known_error": "In our tests on 150 semiconductors to which it gave 1 to 4 eV, HSE06 missed the measured gap by 0.3 eV on average, and was up to about 1 eV too narrow in ionic ones."}, "notes": ["In our tests on 16 gaps under 4 eV, HSE06 with the coupling was 0.2 eV narrower than measured on average, and it can be 1 eV narrower in an ionic crystal.", "Coordinates of k are in the reciprocal axes of the conventional cell."], "structure": {"cell": {"a": 4.05, "c": 50.354}, "sites": [["Cd", "3a", 0, 0, 0], ["Al", "3a", 0, 0, 0.1964], ["Al", "3a", 0, 0, 0.4], ["Al", "3a", 0, 0, 0.5944], ["Al", "3a", 0, 0, 0.7982], ["As", "3a", 0, 0, 0.0512], ["As", "3a", 0, 0, 0.2455], ["As", "3a", 0, 0, 0.4491], ["As", "3a", 0, 0, 0.8473], ["Se", "3a", 0, 0, 0.642]], "relaxed_in": "r²SCAN", "starting_structure": "a calculated one, made by putting other elements into a structure from the Materials Project or the Crystallography Open Database and relaxing it with the learned potential PET-OMat"}, "values": {"band_gap_eV": 2.24, "gap_type": "indirect", "valence_top_at": "Γ", "conduction_bottom_at": "zone-boundary point k = (0, 0.5, 1)", "least_direct_gap_eV": 2.36, "least_direct_gap_at": "Γ", "band_gap_with_spin_orbit_eV": 2.14}, "ground_state": {"method": "r²SCAN", "program": "dft", "energy_above_hull_meV_per_atom": 11, "band_gap_eV": 1.94, "magnetic_order": "none"}, "notes_on_the_results": {"notes": ["The gap with spin–orbit coupling is HSE06's, less the 0.10 eV that the coupling takes from the gap in r²SCAN on this structure."]}, "run_times": {"this_property": ["HSE06 single point with band energies (10 atoms, 49 k-points, bands at 1 k-point): 44 s on 16 vCPUs (Intel Xeon).", "r²SCAN+SOC single point with band energies (10 atoms, 49 k-points, with a search for the band edges): 71 s on 16 vCPUs (AMD EPYC).", "Together these used 31 vCPU-minutes.", "Of these, the runs added for a study of the band edges with spin–orbit coupling used 19 vCPU-minutes."]}}